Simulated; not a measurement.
{"formula": "Pu4PI5", "space_group": "C2/m", "property": "band gap", "method": {"name": "HSE06, without phonons or spin–orbit coupling", "program": "dft"}, "notes": ["HSE06 exaggerates a metal's splitting of the spins, and can make a half-metal of one that really has no such gap, or no moments.", "The calculation keeps the crystal's symmetry, so it could miss a gap that needs orbitals or charges to order, or atoms to pair.", "The remaining notes are on the crystal's structure and ground state.", "A partly filled 5f shell has several states in r²SCAN, and a calculation can end in one that is up to 0.1 eV per atom above the lowest, with another gap and another ranking of the magnetic orders. In our tests, r²SCAN's volumes for metals with moments on plutonium ran from 6% too small to 10% too large.", "The ground state's moments on plutonium are the spins alone, without the orbital moments that spin–orbit coupling brings. The real moments on plutonium, and their order, may be quite different, and in many such metals they vanish.", "DFT can miss strong correlation in the 5f bands of plutonium, so the real states at the Fermi level may be quite different.", "Without a U, r²SCAN+rVV10 can turn an insulating oxide or halide with moments into a metal.", "r²SCAN+rVV10 can give a metal moments that are too large, or that the real one lacks, and can choose the wrong order."], "caution": "Some of these results are doubtful; see the notes after them.", "values": {"band_gap_eV": 0.0, "gap_of_one_spin_eV": 2.89}, "structure": {"cell": {"a": 19.09, "b": 4.242, "c": 8.829, "beta": 103.06}, "sites": [["Pu", "4i", 0.1511, 0, 0.0709], ["Pu", "4i", 0.5004, 0, 0.2153], ["P", "2a", 0, 0, 0], ["I", "2c", 0, 0, 0.5], ["I", "4i", 0.3286, 0, 0.1881], ["I", "4i", 0.3305, 0, 0.6558]], "relaxed_in": "r²SCAN+rVV10", "starting_structure": "a calculated one from the Alexandria database"}, "ground_state": {"method": "r²SCAN+rVV10", "program": "dft", "energy_above_hull_meV_per_atom": 19, "band_gap_eV": 0.0, "band_gap_with_spin_orbit_eV": 0.0, "magnetic_order": "ferromagnetic", "kind_of_order_is_decided_in_this_method": false}, "notes_on_the_results": {"notes": ["It is a half-metal in HSE06: the minority spin has a gap of 2.89 eV, with the Fermi level about 2.8 eV above the gap's lower edge.", "In r²SCAN+rVV10 it isn't a half-metal.", "The remaining notes are on the crystal's structure and ground state.", "The magnetic order is undecided, since the lowest states are too close to rank with confidence.", "Spin–orbit coupling takes the ground state's density of states at the Fermi level from 1.14 to 1.43 per eV per atom. So large a change may come from a sharp peak, and is then unreliable."], "on_the_method": {"known_error": "In our tests HSE06 and r²SCAN disagreed on which magnets are half-metals, as on Co₂MnSi and Co₂FeSi, and we have no test of one spin's gap against measurement."}}, "run_times": {"this_property": ["HSE06 single point with band energies (10 atoms, 60 k-points, bands at 10 k-points, spin-polarised): 1.9 h on 16 vCPUs (Intel Xeon).", "HSE06 single point with band energies (10 atoms, 60 k-points, bands at 10 k-points, spin-polarised): 20 min on 32 vCPUs (Intel Xeon).", "PBEsol+U single point, 2 runs (10 atoms, 10 k-points, spin-polarised): 22 s to 3.1 min each on 4 vCPUs (Intel Xeon).", "PBEsol+U search for the lowest filling of the orbitals (10 atoms, 10 k-points, spin-polarised, light settings): 48 s on 4 vCPUs (Intel Xeon).", "Together these used 41 vCPU-hours."]}}